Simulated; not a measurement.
{"formula": "Rb2LiRuBr6", "space_group": "C2/m", "property": "band gap", "method": {"name": "HSE06, without phonons or spin–orbit coupling", "program": "dft", "known_error": "In our one test on a magnet of a 4d or 5d metal HSE06's gap was about 2 eV wider than the measured one, and in 44 magnetic insulators of 3d metals it missed by 0.7 eV on average."}, "notes": ["Whether the gap is direct is judged in the zone of the magnetic cell, which is twice as large as the crystal's primitive cell and folds its bands.", "An atomic sphere holds only a third to three quarters of a 4d or 5d ion's spin.", "The remaining notes are on the crystal's structure and ground state.", "r²SCAN+rVV10 can choose the wrong magnetic order, or give one to a crystal that really has none."], "caution": "The crystal's structure or ground state is in some doubt; see the notes after the results.", "structure": {"cell": {"a": 12.604, "b": 7.296, "c": 6.281, "beta": 92.73}, "sites": [["Rb", "4i", 0.3302, 0, 0.2669], ["Li", "2a", 0, 0, 0], ["Ru", "2c", 0, 0, 0.5], ["Br", "4i", 0.1641, 0, 0.749], ["Br", "8j", 0.0804, 0.2454, 0.2755]], "relaxed_in": "r²SCAN+rVV10", "starting_structure": "a calculated one, made by putting other elements into a structure from the Materials Project or the Crystallography Open Database and relaxing it with the learned potential PET-OMat"}, "values": {"band_gap_eV": 1.95, "gap_type": "indirect, but nearly direct", "least_direct_gap_eV": 1.96, "sizes_of_the_largest_moments_within_atomic_spheres_μB": {"Ru": 0.82}}, "ground_state": {"method": "r²SCAN+rVV10", "program": "dft", "energy_above_hull_meV_per_atom": 1, "band_gap_eV": 0.56, "magnetic_order": "antiferromagnetic", "kind_of_order_is_decided_in_this_method": false}, "notes_on_the_results": {"notes": ["The remaining notes are on the crystal's structure and ground state.", "The crystal's relaxation began in space group P-3m1 with 10 atoms in the primitive cell, and didn't keep that symmetry.", "The magnetic order is undecided, since the lowest states are too close to rank with confidence.", "The ground state leaves out spin–orbit coupling, which is strong on Ru, and can change or remove the moments, and with them the order and any gap."]}, "run_times": {"this_property": ["HSE06 single point with band energies (20 atoms, 18 k-points, bands at 6 k-points, spin-polarised): 80 s on 32 vCPUs (Intel Xeon)."]}}